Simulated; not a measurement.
{"formula": "Ba4InI2Br", "space_group": "P2/m", "property": "electric field gradients and quadrupole couplings", "method": {"name": "r²SCAN+rVV10", "program": "dft", "known_error": "In our tests on 74 crystals, 83 quadrupole couplings of various elements lay typically 10% from the measured ones, and within 25% four times in five, though small ones can be far off."}, "notes": ["The gradients are for atoms at rest. Vzz is the tensor's principal value of largest size. A coupling is the size of eQVzz/h, for the isotope's tabulated quadrupole moment Q (Stone, IAEA, INDC(NDS)-0833, 2021). A site's number counts its element's sites in the structure's order.", "Spin–orbit coupling is left out, which can move the gradients at and beside In and I. In our tests it moved some heavy elements' by next to nothing, and Bi's in Bi₂Se₃ by over half.", "At Ba1, Ba2, In, I1 and I2, a coarser mesh of k-points may change the gradient by up to a quarter, or by 0.04 × 10²¹ V/m² where it is small."], "values": {"sites": {"Ba1": {"Vzz_1e21_V_per_m2": -7.54, "asymmetry": 0.31, "isotope": "137Ba", "quadrupole_coupling_size_MHz": 43.0, "highest_NQR_line_MHz": 21.9}, "Ba2": {"Vzz_1e21_V_per_m2": 7.49, "asymmetry": 0.35, "isotope": "137Ba", "quadrupole_coupling_size_MHz": 42.8, "highest_NQR_line_MHz": 21.8}, "In": {"Vzz_1e21_V_per_m2": 15.0, "asymmetry": 0.22, "isotope": "115In", "quadrupole_coupling_size_MHz": 279, "highest_NQR_line_MHz": 46.3}, "I1": {"Vzz_1e21_V_per_m2": 6.04, "asymmetry": 0.7, "isotope": "127I", "quadrupole_coupling_size_MHz": 101, "highest_NQR_line_MHz": 27.9}, "I2": {"Vzz_1e21_V_per_m2": -6.01, "asymmetry": 0.69, "isotope": "127I", "quadrupole_coupling_size_MHz": 100, "highest_NQR_line_MHz": 27.9}, "Br": {"Vzz_1e21_V_per_m2": -4.46, "asymmetry": 0.67, "Vzz_axis": "at 68° to its shortest bond (to Ba)", "isotope": "79Br", "quadrupole_coupling_size_MHz": 33.3, "highest_NQR_line_MHz": 17.8}}}, "structure": {"cell": {"a": 8.472, "b": 4.765, "c": 8.864, "beta": 108.08}, "sites": [["Ba", "2m", 0.2521, 0, 0.7721], ["Ba", "2n", 0.2429, 0.5, 0.2331], ["In", "1a", 0, 0, 0], ["I", "1f", 0, 0.5, 0.5], ["I", "1g", 0.5, 0, 0.5], ["Br", "1e", 0.5, 0.5, 0]], "relaxed_in": "r²SCAN+rVV10", "starting_structure": "a calculated one from the Alexandria database"}, "ground_state": {"method": "r²SCAN+rVV10", "program": "dft", "energy_above_hull_meV_per_atom": 44, "magnetic_order": "none"}, "notes_on_the_results": {"notes": ["By Löwdin's projections, Br's p orbital along the axis of Vzz holds 1.79 electrons, and the two across it 1.78 each on average. These counts move charge from anions to cations, so they compare only between sites with like neighbours, and to about 0.03 electron. In our tests an imbalance of under 0.2 electron followed the gradient poorly."]}, "run_times": {"this_property": ["r²SCAN+rVV10 single point with electric field gradients, 2 runs (8 atoms): 11 s (560 k-points) and 52 s (1,152 k-points) on 16 vCPUs.", "r²SCAN+rVV10 single point (8 atoms, 280 k-points): 10 s on 16 vCPUs (AMD EPYC).", "Together these used 19 vCPU-minutes."]}}